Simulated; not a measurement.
{"formula": "BaGa2Sn2", "space_group": "I4/mmm", "property": "Mössbauer parameters", "of": {"nucleus": "119Sn"}, "method": {"name": "r²SCAN", "program": "dft", "known_error": "In our tests its isomer shifts missed 27 measured ones by 0.12 mm/s on average, and its splittings were typically a quarter off, and too large for tin(II)."}, "notes": ["The parameters are for atoms at rest. Velocities are for the γ ray of 23.87 keV. The splitting has the sign of eQVzz, for the excited level's tabulated quadrupole moment Q of −132 mb (Stone, IAEA, INDC(NDS)-0833, 2021).", "The isomer shift is against CaSnO₃ or SnO₂, from the density at the nucleus by a straight line that is fitted to the measured shifts of 27 sites. How well it ranks similar crystals hasn't been tested.", "Spin–orbit coupling is left out, which can move the gradients at and beside Sn. In our tests it moved some heavy elements' by next to nothing, and Bi's in Bi₂Se₃ by over half.", "The remaining notes are on the crystal's structure and ground state.", "r²SCAN puts grey tin, the reference for Sn, about 0.1 eV per atom too far below white tin, the metal (against the real difference in Mehl et al., arXiv:2010.07168). So a metal's formation energy can be about 0.1 eV too high for each Sn atom, as our fit to measured intermetallics also finds, with a wide scatter. That changes its energy above the hull only where elemental Sn is a competing phase."], "structure": {"cell": {"a": 5.07, "c": 10.483}, "sites": [["Ba", "2a", 0, 0, 0], ["Ga", "4e", 0, 0, 0.379], ["Sn", "4d", 0, 0.5, 0.25]], "relaxed_in": "r²SCAN", "starting_structure": "a calculated one from the Alexandria database"}, "values": {"sites": {"Sn": {"isomer_shift_mm_per_s": 2.41, "quadrupole_splitting_mm_per_s": 1.44, "Vzz_1e21_V_per_m2": -17.3, "asymmetry": 0, "Vzz_axis": "along c"}}}, "ground_state": {"method": "r²SCAN", "program": "dft", "energy_above_hull_meV_per_atom": 35, "magnetic_order": "none"}, "notes_on_the_results": {"notes": ["By Löwdin's projections, Sn's valence shell holds 1.40 s and 2.50 p electrons, of which the p orbital along the axis of Vzz holds 0.98 electrons, and the two across it 0.76 each on average. These counts move charge from anions to cations, so they compare only between sites with like neighbours, and to about 0.03 electron. In our tests such counts followed large changes of a gradient, but not always those of about 10%. In a few test crystals an s electron was worth about +3.6 mm/s of shift, and a p electron −0.4."]}, "run_times": {"this_property": ["r²SCAN single point with electric field gradients (5 atoms, 3,200 k-points): 10 s on 16 vCPUs (AMD EPYC).", "r²SCAN single point with electric field gradients (5 atoms, 1,600 k-points): 15 s on 4 vCPUs (AMD EPYC).", "r²SCAN single point (5 atoms, 800 k-points): 10 s on 4 vCPUs (AMD EPYC).", "Together these used 4.3 vCPU-minutes."]}}